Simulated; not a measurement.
{"formula": "Al3O3N", "space_group": "Pnma", "property": "electronic permittivity and Born charges", "method": {"name": "HSE06 perturbation theory, with the ions held, on the structure from r²SCAN", "program": "dft", "known_error": "In our tests of HSE06 on 19 crystals without moments, the electronic permittivity was typically 2% from the measured one, and at worst 35% too low."}, "notes": ["Those differ slightly, which adds to the error of any difference between the runs, and can by itself fail a check.", "The indices and the reflectance, at normal incidence, hold well below the gap and above the vibrations, and the polarisability is by Clausius and Mossotti's relation. A single permittivity is a mean over directions, and the single index and the reflectance follow from the mean electronic permittivity. The principal indices are listed lowest first, and the birefringence is their spread.", "Tensors have x along a and y in the plane of a and b, and a Born tensor is that of the atom at its site's listed position, with a row for each direction of the field. An element's sites are numbered in the structure's order.", "The structure's stability wasn't tested in HSE06.", "The remaining notes are on the crystal's structure and ground state.", "The gap in r²SCAN is typically 20 to 30% too narrow, by our tests."], "structure": {"cell": {"a": 5.66, "b": 5.613, "c": 7.995}, "sites": [["Al", "4a", 0, 0, 0], ["Al", "4c", 0.007, 0.25, 0.3822], ["Al", "4c", 0.2499, 0.25, 0.7429], ["O", "4c", 0.2405, 0.25, 0.9876], ["O", "8d", 0.0017, 0.0134, 0.7539], ["N", "4c", 0.2729, 0.25, 0.5083]], "relaxed_in": "r²SCAN", "starting_structure": "a calculated one from the Alexandria database"}, "values": {"electronic_permittivity": 3.35, "refractive_index": 1.83, "principal_refractive_indices": [1.826, 1.831, 1.834], "birefringence": 0.009, "reflectance_below_the_gap": 0.086, "electronic_polarisability_Å3_per_formula_unit": 6.66, "electronic_permittivity_tensor": [[3.36, 0, 0], [0, 3.33, 0], [0, 0, 3.35]], "born_charges_e": [{"site": "Al1", "mean": 2.87, "tensor": [[2.8, -0.13, 0], [-0.07, 3.0, -0.22], [-0.01, -0.17, 2.81]]}, {"site": "Al2", "mean": 2.89, "tensor": [[2.85, 0, 0.01], [0, 2.93, 0], [0.08, 0, 2.88]]}, {"site": "Al3", "mean": 2.91, "tensor": [[3.02, 0, -0.13], [0, 2.74, 0], [-0.17, 0, 2.97]]}, {"site": "O1", "mean": -2.14, "tensor": [[-2.39, 0, -0.19], [0, -2.06, 0], [-0.2, 0, -1.98]]}, {"site": "O2", "mean": -2.11, "tensor": [[-1.94, 0.01, 0.03], [0.02, -2.2, -0.21], [0.03, -0.22, -2.21]]}, {"site": "N", "mean": -2.29, "tensor": [[-2.41, 0, -0.13], [0, -2.21, 0], [-0.12, 0, -2.27]]}]}, "ground_state": {"method": "r²SCAN", "program": "dft", "energy_above_hull_meV_per_atom": 54, "magnetic_order": "none"}, "run_times": {"this_property": ["HSE06 single point (28 atoms, 18 k-points): 13 s on 16 vCPUs (AMD EPYC).", "HSE06 DFPT permittivity and Born charges with their ground state (28 atoms, 18 k-points): 9.6 min on 16 vCPUs (AMD EPYC).", "HSE06 DFPT permittivity and Born charges with their ground state (28 atoms, 32 k-points): 3.9 min on 32 vCPUs (AMD EPYC).", "r²SCAN DFPT permittivity and Born charges with their ground state (28 atoms, 18 k-points): 25 s on 16 vCPUs (AMD EPYC).", "r²SCAN DFPT permittivity and Born charges with their ground state (28 atoms, 36 k-points, further k-points of its own for the field's response): 13 s on 16 vCPUs (AMD EPYC).", "Together these used 4.9 vCPU-hours."]}}